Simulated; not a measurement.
{"formula": "WO3", "space_group": "P2_1/c", "property": "band gap", "method": {"name": "HSE06, without phonons or spin–orbit coupling, but for the values that name the coupling", "program": "dft", "known_error": "In our tests on 25 oxides of early transition metals to which it gave 2 to 4 eV, HSE06 missed the measured gap, mostly an edge of absorption, by 0.4 eV on average, and was usually too wide."}, "notes": ["The change that spin–orbit coupling makes to the gap is from HSE06 made self-consistent with it."], "values": {"band_gap_eV": 3.11, "gap_type": "direct", "valence_top_at": "Γ", "conduction_bottom_at": "Γ", "least_direct_gap_eV": 3.11, "band_gap_with_spin_orbit_eV": 3.09, "least_direct_gap_with_spin_orbit_eV": 3.09}, "measured": ["Measured on WO3 (monoclinic): band gap 2.6 eV (approximate value).", "Measured on WO3 (monoclinic, P21/c): band gap 2.8 eV.", "Measured on WO3 (phase not stated): band gap 2.7 eV (indirect, approximate).", "Measured on WO3 (γ, monoclinic I): band gap 2.6 eV (298 K)."], "structure": {"cell": {"a": 5.285, "b": 5.193, "c": 7.741, "beta": 91.37}, "sites": [["W", "4e", 0.2458, 0.2351, 0.2139], ["O", "4e", 0.0394, 0.5371, 0.2827], ["O", "4e", 0.2482, 0.1848, 0.4941], ["O", "4e", 0.4688, 0.5314, 0.7173]], "relaxed_in": "r²SCAN", "starting_structure": "a calculated one from the Materials Project"}, "ground_state": {"method": "r²SCAN", "program": "dft", "energy_above_hull_meV_per_atom": 0, "band_gap_eV": 2.22, "band_gap_with_spin_orbit_eV": 2.2, "magnetic_order": "none"}, "run_times": {"this_property": ["HSE06 single point with band energies, 2 runs (16 atoms): 30 s (24 k-points, bands at 1 k-point) and 74 s (48 k-points, bands at 2 k-points) on 16 vCPUs (AMD EPYC).", "HSE06+SOC single point with band energies (16 atoms, 24 k-points, bands at 1 k-point): 3.5 min on 16 vCPUs (Intel Xeon).", "Together these used 83 vCPU-minutes."]}}